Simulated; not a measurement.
{"formula": "LiVF6", "space_group": "C2/m", "property": "relaxed structure and formation energy", "method": {"name": "r²SCAN", "program": "dft", "known_error": "On oxides and halides in our tests, it missed measured formation enthalpies by 0.07 eV per atom and volumes by 1% on average. Its competing phases and elements may have used any of our builds. Put on one zero, their energies agreed within 0.13 meV per atom in nine of ten, but about one magnetic run in fifty ended in another state."}, "notes": ["A learned potential took the relaxation's first steps, and DFT finished it. No distortion of lower symmetry was looked for, except any that an order of spins or orbitals brings, so the crystal may be unstable against one.", "The hull is built from a list of measured and predicted phases of these elements, in the same method. Most of those were relaxed by a learned potential and then loosely by DFT, which in a few left the potential's cell as it was.", "In our tests the cohesive energies of 22 transition metals missed by 0.4 eV per atom on average, and a compound carries its elements' errors in proportion.", "A label such as F1 counts that element's sites, in the structure's order.", "The formation energy is relative to bcc Li, bcc V and F₂ molecules.", "The gap of a halide in r²SCAN is typically 25 to 35% too narrow, by our tests."], "structure": {"cell": {"a": 8.972, "b": 5.349, "c": 5.161, "beta": 125.17}, "sites": [["Li", "2a", 0, 0, 0], ["V", "2d", 0, 0.5, 0.5], ["F", "4i", 0.2664, 0, 0.1723], ["F", "8j", 0.0466, 0.2649, 0.3121]], "relaxed_in": "r²SCAN", "before_relaxation": {"source": "a calculated one from the Materials Project", "space_group": "C2/m", "cell": {"a": 9.301, "b": 5.466, "c": 5.366, "beta": 125.15}, "sites": [["Li", "2a", 0, 0, 0], ["V", "2d", 0, 0.5, 0.5], ["F", "4i", 0.2663, 0, 0.1984], ["F", "8j", 0.034, 0.2654, 0.2999]]}}, "values": {"formation_energy_eV_per_atom": -3.044, "energy_above_hull_meV_per_atom": 0, "cohesive_energy_eV_per_atom": 4.48, "band_gap_eV": 3.43, "gap_is_direct": true, "least_direct_gap_eV": 3.43, "density_g_per_cm3": 2.82, "volume_Å3_per_atom": 12.65, "magnetic_order": "none", "dimensions_of_bonding": 3, "is_polar": false, "nearest_neighbours_Å": {"V–F": 1.78, "Li–F": 2.0}, "neighbours": {"Li": "6 F (4 at 2.00 and 2 at 2.01 Å) [LiF₆ octahedron]", "V": "6 F at 1.78 Å [VF₆ octahedron]", "F1": "1 V at 1.78 Å and 1 Li at 2.01 Å", "F2": "1 V at 1.78 Å and 1 Li at 2.00 Å"}, "shortest_distances_of_other_pairs_Å": {"Li–V": 3.67}, "lowest_mixture_of_other_formulas": [{"formula": "VF5", "space_group": "Pnma", "share_of_atoms": 0.75, "formation_energy_eV_per_atom": -2.925, "structure_is_from": "the Materials Project"}, {"formula": "LiF", "space_group": "Fm-3m", "share_of_atoms": 0.25, "formation_energy_eV_per_atom": -3.171, "structure_is_from": "the Materials Project"}], "energy_above_that_mixture_meV_per_atom": -57}, "notes_on_the_results": {"notes": ["Through its 6 F, Li shares corners with 6 V. Through its 6 F, V shares corners with 6 Li.", "Another structure of this formula, one built by analogy with a form of LiMnF₆, in space group R-3, lies 3 meV per atom below the crystal, which counts as a tie, and its volume is about 5% smaller.", "No moments survive from a start with parallel spins.", "The band gap is direct, at the zone-boundary point k = (1, 0, 0). The valence bands are as high at a point near k = (0.58, 0, 0.01), to within 0.01 eV. Here k is in the reciprocal axes of the conventional cell."]}, "run_times": {"relaxation_and_ground_state": ["r²SCAN single point, 2 runs (8 atoms): 6 s (7×7×7 k-mesh) and 9 s (75 k-points, spin-polarised) on 4 vCPUs.", "r²SCAN relaxation (8 atoms, 75 k-points, 8 steps): 11 s on 4 vCPUs (Intel Xeon).", "r²SCAN single point with band energies, 2 runs (8 atoms, 105 k-points): 5 s (bands at 16 k-points) and 6 s (bands at 152 k-points) on 4 vCPUs (AMD EPYC).", "Together these used 2.5 vCPU-minutes."]}}